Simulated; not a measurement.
{"formula": "AlOBr", "space_group": "Pca2_1", "property": "spin–orbit splittings at the band edges", "method": {"name": "r²SCAN with spin–orbit coupling", "program": "our DFT code", "known_error": "In our tests on 11 semiconductors with no atom heavier than tellurium, r²SCAN's split-off energies were typically 5% under the measured ones (in Carrier and Wei, arXiv:cond-mat/0403409), while its gaps are usually too narrow, and its spin splittings have had only one test against measurement (Sakano et al., arXiv:1205.3005)."}, "notes": ["The bands, and so the gap, were made self-consistent with spin–orbit coupling, with no atom moved.", "The remaining notes are on the crystal's structure and ground state.", "The gap in r²SCAN+rVV10 is typically 20 to 30% too narrow, by our tests."], "structure": {"cell": {"a": 5.572, "b": 8.644, "c": 4.956}, "sites": [["Al", "4a", 0.0914, 0.0911, 0], ["O", "4a", 0.1278, 0.0353, 0.3456], ["Br", "4a", 0.0047, 0.6663, 0.3928]], "relaxed_in": "r²SCAN+rVV10", "starting_structure": "a calculated one from the Materials Project"}, "values": {"r²SCAN_gap_without_the_coupling_eV": 3.74, "r²SCAN_gap_with_the_coupling_eV": 3.66, "valence_top_at": "Γ", "conduction_bottom_at": "Γ", "valence_spin_splitting_meV": 0, "valence_spin_splitting_coefficient_α_eV_Å": 0.05, "conduction_spin_splitting_meV": 0, "conduction_spin_splitting_coefficient_α_eV_Å": "under 0.05"}, "ground_state": {"method": "r²SCAN+rVV10", "program": "our DFT code", "energy_above_hull_meV_per_atom": 30, "magnetic_order": "none"}, "notes_on_the_results": {"notes": ["Without the coupling, neither edge is a threefold level that lies clear of the other bands, so no split-off energy is given.", "Spins at the valence edge: the band's two branches lie within 1 meV of each other. Near Γ they part by 2αk, with a linear coefficient α of 0.05 eV Å along [1 0 0] and next to nothing across it. The spins keep mostly to one axis, along [0 1 0]. Their component along it makes up 98% of their squared length, with each direction of k weighted by its splitting squared. Rashba's pattern makes up 65% of the spins' squared length, with the same weights.", "Spins at the conduction edge: the band's two branches lie within 1 meV of each other. Near Γ they have no splitting that is linear in k, or one with a coefficient under 0.05 eV Å. The fit gives about 0.024, which is too small to be resolved here.", "The remaining notes are on the crystal's structure and ground state.", "An estimate puts this formula's other structure higher. It rests on a stored DFT result in VASP's r²SCAN, shifted by a fit to the scale of our DFT code's r²SCAN+rVV10. Only the shift depends on a structure that a learned potential relaxed."]}, "run_times": {"this_property": ["Our DFT code, r²SCAN single point, 2 runs (12 atoms): 4 s (36 k-points) and 13 s (180 k-points) on 4 vCPUs.", "Our DFT code, r²SCAN single point with band energies, 2 runs (12 atoms, 36 k-points): 7 s (bands at 4 k-points) and 10 s (bands at 68 k-points) on 4 vCPUs.", "Our DFT code, r²SCAN+SOC single point with band energies (12 atoms, 36 k-points, with a search for the band edges over many further k-points): 58 s on 16 vCPUs (Intel Xeon).", "Together these used 18 vCPU-minutes."]}}